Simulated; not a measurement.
{"material": "amorphous Al₆₉Y₃₁ oxide", "nominal_atomic_percent": {"Al": 27.6, "O": 60.0, "Y": 12.4}, "how_its_cells_were_made": "The learned potential PET-MAD-S 1.6 cooled 6 melts of about 100 atoms (starting temperature 3200 to 4100 K) at 70 to 89 K/ps, with its pressure corrected to DFT's, to 45% of their starting temperature, and then to 300 K in a few ps. VASP, in r²SCAN+rVV10 without spin, then relaxed each glass's atoms and volume at 0 K. Springs kept the hot anions from pairing. So fast a quench leaves more disorder than a real glass has, and the composition may really crystallise or unmix.", "cell": "Number 2 of 6. One cell's values scatter about the glass's.", "atoms_in_the_cell": {"Al": 27, "O": 60, "Y": 13}, "structure": {"method": "A learned potential's quench, last relaxed in r²SCAN+rVV10 by our DFT code.", "cubic_cell_side_angstrom": 10.612, "positions_angstrom": {"Al": [[3.43, 4.33, 7.25], [5.84, 0.92, 4.74], [4.63, 8.97, 2.13], [4.07, 8.64, 5.35], [9.89, 6.21, 1.84], [4.93, 5.66, 4.35], [5.87, 6.82, 1.43], [6.0, 3.58, 6.45], [1.0, 4.84, 8.06], [3.49, 1.73, 5.72], [8.93, 5.67, 6.9], [3.47, 7.2, 7.19], [7.41, 9.95, 2.09], [3.17, 6.99, 10.32], [3.9, 3.18, 2.99], [10.18, 2.23, 7.85], [1.46, 4.5, 0.29], [8.58, 2.65, 5.42], [1.33, 9.5, 0.38], [1.4, 2.16, 1.52], [7.44, 2.21, 8.58], [6.56, 2.13, 2.57], [10.36, 8.97, 3.0], [4.07, 0.1, 10.48], [9.29, 3.21, 2.52], [2.48, 1.72, 9.03], [6.96, 9.84, 9.65]], "O": [[1.03, 0.48, 1.59], [2.38, 5.76, 7.3], [0.28, 4.79, 9.66], [1.82, 1.3, 5.11], [10.37, 8.99, 7.36], [8.55, 7.2, 5.98], [3.76, 4.91, 3.3], [9.15, 6.62, 0.34], [2.46, 8.49, 6.41], [9.47, 1.27, 6.5], [7.1, 2.34, 4.34], [5.01, 8.37, 6.94], [10.28, 9.61, 10.36], [4.15, 7.49, 1.18], [6.16, 4.83, 5.23], [4.15, 10.44, 5.3], [5.23, 9.63, 9.69], [4.37, 1.86, 4.02], [1.19, 5.85, 4.5], [4.06, 6.76, 5.38], [3.07, 0.98, 7.4], [4.07, 6.99, 8.85], [8.03, 2.35, 1.67], [0.29, 3.59, 7.01], [3.91, 10.43, 1.59], [4.3, 1.6, 9.61], [0.87, 5.49, 1.68], [2.43, 10.5, 9.96], [9.65, 7.34, 3.19], [3.71, 8.59, 3.58], [6.72, 10.35, 5.71], [7.55, 2.95, 6.98], [10.5, 6.19, 7.51], [9.08, 2.4, 9.23], [7.15, 0.47, 8.39], [5.2, 3.02, 1.8], [6.27, 5.91, 0.01], [5.25, 1.96, 6.33], [9.08, 10.02, 2.51], [5.1, 4.53, 7.71], [2.26, 2.82, 0.19], [6.67, 3.24, 9.72], [3.04, 5.32, 0.2], [6.03, 6.31, 3.09], [8.0, 5.53, 8.35], [6.3, 0.38, 2.96], [10.47, 2.94, 1.25], [1.66, 7.86, 10.16], [9.83, 2.67, 4.07], [2.19, 2.76, 2.92], [2.56, 3.53, 8.52], [8.8, 4.89, 2.38], [0.79, 1.27, 8.56], [0.58, 9.4, 4.53], [7.55, 10.56, 0.45], [7.72, 8.51, 8.77], [3.16, 3.52, 5.76], [1.27, 8.65, 2.07], [6.35, 8.54, 1.84], [8.9, 4.55, 5.53]], "Y": [[1.09, 3.64, 4.85], [9.54, 0.89, 0.45], [8.37, 4.57, 10.3], [4.63, 3.7, 10.23], [6.24, 6.81, 8.5], [8.36, 9.71, 6.82], [2.35, 6.6, 2.86], [0.46, 7.47, 5.76], [7.96, 6.0, 4.19], [10.1, 7.73, 9.3], [2.36, 10.58, 3.44], [1.19, 10.54, 6.75], [5.04, 10.58, 7.49]]}}, "density": {"method": "The volume that VASP's r²SCAN+rVV10 gave after the learned potential's quench.", "known_error": "It was 4% from the measured density (root mean square) in 45 oxide glasses and dense films.", "g_per_cm3": 3.95}, "thermal_conductivity": {"method": "Calculated by the harmonic theory of Allen and Feldman, in r²SCAN+rVV10 without spin, by our plane-wave PAW DFT code. That relaxed the cell's atoms again at its volume, to 0.003 eV/Å, and found its force constants by perturbation theory, at 500 eV and Γ. They were interpolated to 4×4×4 wavevectors, with the long-ranged forces of the Born charges. A mode's diffusivity sums its couplings to the others by the heat flux, and we gave that sum's delta function a Gaussian's standard deviation of 1.3 meV, which is four spacings of the lower half of the modes. The modes have Bose–Einstein statistics, and the structure is frozen at every temperature. Anharmonicity, the long free paths of sound waves, any electrons' heat and a film's interfaces are left out.", "known_error": "It usually reads low, and it failed its check on films. For about 55 bulk oxide glasses at room temperature, it gave a median 0.8 of the measured value, and 0.65 to 1.1 for eight in ten. About a quarter of those were measured as diffusivities, which we multiplied by our own heat capacities. For 19 oxide and nitride films the median was 0.8 too, but that range was 0.5 to 1.6, and it predicted the changes between one laboratory's films no better than assuming none. In–Zn and In–Ga–Zn oxides read 0.45 to 0.75, and no oxide of Hf or Zr could be checked. Other temperatures are nearly unchecked, and the cold values can be much lower still, as Si₃N₄'s was at 100 K.", "at_300_k_w_per_m_k": 1.08, "along_x_y_and_z_at_300_k_w_per_m_k": [1.14, 1.08, 1.02], "by_temperature_w_per_m_k": {"100 K": 0.47, "150 K": 0.696, "200 K": 0.865, "250 K": 0.988, "300 K": 1.08, "400 K": 1.19, "500 K": 1.26, "600 K": 1.3}}, "dielectric_response": {"method": "Perturbation theory in r²SCAN+rVV10 by our DFT code, on a shifted 2×2×2 mesh, with the ions' part from the harmonic modes at Γ. One soft mode can dominate that part in a cell.", "known_error": "These weren't themselves checked against measurements. In 356 oxide cells both constants were a median 2% above those of a method in VASP, whose static constant erred by about 25% against measured oxides. That one was 1.6 to 1.8 times too high for five of nine films with much La or Zr, and only 0.4 to 0.6 of the four highest measured constants, those of Nb₂O₅, SrTa₂O₆, LaLuO₃ and a bismuth borate.", "electronic_dielectric_constant": 3.22, "static_dielectric_constant": 13.9, "mean_born_charges_e": {"Al": 2.71, "O": -2.02, "Y": 3.71}}, "run_times": ["r²SCAN+rVV10 relaxation, perturbation theory with a field and Allen–Feldman sums in our DFT code (100 atoms): 432 s on 16 vCPUs (AMD EPYC)."]}